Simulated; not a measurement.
{"step": "AlF2I* → AlFI* + F*", "face": "Al₃Ti(110)", "about": "Part of a network of reactions for the thermal atomic layer deposition of Al3Ti on itself. The slab was cut from the crystal at rev-vdW-DF2's lattice (a = 3.833, c = 8.610 Å), and is 8.1 Å thick, with its lowest 57% of atoms held and Al outermost. In rev-vdW-DF2 it had the lowest surface energy of 23 endings of 9 low-index faces that aren't polar, each in its smallest cell, at chemical potentials midway between those of the film's equilibria with its two neighbouring solids. In rev-vdW-DF2's tests of this slab with Cl, CO and an adatom, a finer k-mesh than the energies' moved an energy of adsorption by up to 0.03 eV (1.9%), a wider cell (where the site was the same) by 0.007 eV (0.5%), and more held layers by 0.07 eV (4.5%), where the percentages are of those energies' mean size.", "method": "Plane-wave PAW DFT in our DFT code. rev-vdW-DF2 made the structures and vibrations, from starts that learned potentials proposed, and r²SCAN+rVV10, optB88-vdW and RPBE are single points on those structures. optB88-vdW is close kin to rev-vdW-DF2, so their agreement shows little, and RPBE has no dispersion, so it binds large fragments too weakly. A star marks what is adsorbed. Each fragment is alone in its cell on a clean face, where a film that grows is crowded and rough. Energies are electronic, with no zero-point energy unless they say so. The slab is Al66Ti18, with its lowest 48 atoms held, in a cell of 1.40 nm² by 25 Å, with a dipole correction. Its k-mesh is 2×2 shifted for structures and 3×3 shifted for energies, which are extrapolated from a Gaussian smearing of 0.2 eV. Each energy had a search for lower electronic states. rev-vdW-DF2's also tested for a magnet, and the other methods have spin only where it found one. Wavenumbers are with the slab held still, so by the reduced mass the stretch of a bond to one of its atoms is too low, by up to about half where that atom is much the lighter. Reactants and products are each at their lowest found, and apart, from runs that aren't among those timed here. Free molecules and solids were relaxed in rev-vdW-DF2 too, in cells and meshes of their own, and each method has one cutoff for them and the slab. Atoms count as bonded within 1.22 times the sum of their covalent radii plus 0.1 Å, and hollows of different stacking aren't told apart.", "search": "The learned potential PET-MAD began 18 scans and 40 guesses with the bonds half made, and refined the lowest, which it also tried at 24 other places. Another learned potential climbed from 32 copies of the lowest tops. DFT tried 4 of the lowest paths, and a lower one may exist. Moves between sites and conformers are taken to be faster than the step. One calculator jumped between all these structures, which is the likely cause of any warning on its trajectory's energy.", "known_errors": ["Against 15 barriers of small molecules on Ru, Rh, Ir and NiAl, derived from measurements (three are those of functionals that match molecular beams, one of them RPBE), the mean absolute error was 0.41 eV (46% of the mean size) in rev-vdW-DF2, 0.50 (55%) in r²SCAN+rVV10, 0.35 (39%) in optB88-vdW and 0.16 (18%) in RPBE. On average rev-vdW-DF2 put the 7 from the gas 0.56 eV (77%) too low, the 5 splittings on the surface 0.29 eV (31%) too low and the 3 recombinations 0.28 eV (22%) too high. In rev-vdW-DF2, 29 differences between them of over 0.2 eV (0.87 on average) were 58% off, and 86% had the right sign. So rev-vdW-DF2 missed our pass mark (0.2 eV and 25%, with differences under 50% off and 85% right in sign). RPBE met it. Trends between faces are barely tested. No measured case had a halogen, a precursor or a large ligand, or was on Mo or a silicide.", "In all 26 whole reactions that were checked against tabulated enthalpies (of metal halides, carbonyls and RuO₄), all four methods put the way from the gaseous precursor to the film too far uphill, by a mean 1.6 to 1.9 eV a molecule (47% to 57% of the mean size). Their spread doesn't show this error, and how it's shared among the steps is unknown.", "A random 162 steps were searched again on PET-MAD alone, about three times as hard and from another seed. In rev-vdW-DF2 its top was over 0.1 eV lower (about 14% of a typical barrier) in 24, and that much higher in 11. Only 10 of the lower ones were converged saddles that lead to the products, and those were at most 0.5 eV lower.", "As a test of the program alone, VASP made r²SCAN+rVV10 single points on the same structures for 1099 steps of smaller fragments without spin. Its barriers differed from our DFT code's by a mean 0.004 eV (0.6% of their mean size), and by at most 0.03."], "outcome": "The top is a saddle that was converged on DFT's forces, with a negative curvature along its mode. DFT relaxations from its two sides gave the structures before and after it. Those could stop at 0.05 eV/Å, so either may be a shelf and no true minimum.", "top_above_the_reactants_eV": {"rev-vdW-DF2": 0.63, "r²SCAN+rVV10": 0.73, "optB88-vdW": 0.64, "RPBE": 0.57, "range": "0.16 eV, 25% of their mean size (0.10 eV without RPBE)"}, "top_above_the_free_molecule_eV": {"rev-vdW-DF2": -1.65, "r²SCAN+rVV10": -1.77, "optB88-vdW": -1.65, "RPBE": -0.96, "range": "0.81 eV, 54% of their mean size (0.12 eV without RPBE)", "signs": "agree"}, "reaction_energy_eV": {"rev-vdW-DF2": 0.48, "r²SCAN+rVV10": 0.54, "optB88-vdW": 0.5, "RPBE": 0.42, "range": "0.12 eV, 25% of their mean size (0.06 eV without RPBE)", "signs": "agree"}, "rates": {"about": "By transition-state theory, at kT/h over the highest in free energy of the top and the two sides, with no tunnelling, diffusion or count of equivalent paths. Where two fragments meet, a constant is per site, and is to be multiplied by both coverages. The adsorbate's atoms vibrate harmonically on a rigid slab, with imaginary modes and those under 50 cm⁻¹ raised to that, which understates the entropy of what is loosely bound.", "°C": [200, 300, 400], "forward": {"rev-vdW-DF2_zero_point_change_to_the_top_eV": -0.02, "rev-vdW-DF2_prefactor_over_the_top_at_300_°C_per_s": "9.5e+12", "log10_rate_constant_per_s": {"rev-vdW-DF2": [6.5, 7.6, 8.5], "r²SCAN+rVV10": [5.4, 6.7, 7.7], "optB88-vdW": [6.3, 7.5, 8.4], "RPBE": [7.1, 8.2, 8.9], "range": [1.7, 1.5, 1.2], "range_without_RPBE": [1.1, 0.9, 0.8]}}, "backward": {"rev-vdW-DF2_zero_point_change_to_the_top_eV": -0.01, "rev-vdW-DF2_prefactor_over_the_top_at_300_°C_per_s": "4.8e+12", "log10_rate_constant_per_s": {"rev-vdW-DF2": [11.1, 11.4, 11.6], "r²SCAN+rVV10": [10.7, 11.0, 11.3], "optB88-vdW": [11.2, 11.5, 11.6], "RPBE": [11.2, 11.5, 11.6], "range": [0.5, 0.5, 0.3], "range_without_RPBE": [0.5, 0.5, 0.3]}}, "from_the_gas": {"about": "Of an ideal gas that is trapped at every collision, and then either leaves or takes this step, on 15 sites a nm².", "collisions_per_site_and_s_at_10_Pa": [5800.0, 5300.0, 4900.0], "log10_chance_per_collision": {"rev-vdW-DF2": [0.0, 0.0, 0.0], "r²SCAN+rVV10": [0.0, 0.0, 0.0], "optB88-vdW": [0.0, 0.0, 0.0], "RPBE": [0.0, 0.0, 0.0], "range": [0.0, 0.0, 0.0], "range_without_RPBE": [0.0, 0.0, 0.0]}}}, "in_rev-vdW-DF2": {"apart": {"AlF2I*": "Al to 4 Al and 1 Ti; F to 1 Al (×2)", "AlFI*": "Al to 4 Al and 1 Ti; F to 1 Al", "F*": "F to 2 Al"}, "along_the_path": {"before": {"eV_against_the_top_on_the_structures_mesh": -0.63, "parting_Al1–F3_Å": 1.85, "bonded": "Al to 4 Al and 1 Ti; F to 1 Al (×2)"}, "top": {"eV_against_the_top_on_the_structures_mesh": 0.0, "parting_Al1–F3_Å": 3.05, "bonded": "Al to 4 Al and 1 Ti; F to 1 Al (×2)"}, "after": {"eV_against_the_top_on_the_structures_mesh": -0.15, "parting_Al1–F3_Å": 3.5, "bonded": "Al to 4 Al and 1 Ti; F to 1 Al; F to 2 Al"}}, "at_the_top": {"bonds_to_the_slab_Å": {"Al1–Ti(s)": [2.6], "Al1–Al(s)": [2.76, 2.83, 2.93, 2.99], "F2–Al(s)": [1.94], "F3–Al(s)": [1.76]}, "own_bonds_Å": {"Al1–F2": 1.83, "Al1–I4": 2.54}, "bader_charge_e": -1.62, "bader_charges_e": {"Al1": 0.97, "F2": -0.97, "F3": -0.94, "I4": -0.69}, "work_function_eV": {"clean": 4.3, "with_it": 4.7}, "d_band_centre_of_the_bonded_atoms_when_clean_eV": 1.23, "largest_move_of_a_slab_atom_Å": 0.14, "wavenumbers_cm-1": "120i 19 27 81 100 119 168 196 256 373 469 489", "structure_Å": "Al1 0.00 0.00 1.30; F2 -1.16 1.29 1.88; F3 -2.22 -2.07 1.60; I4 1.21 -1.02 3.29; Ti(s) 0.03 -0.14 -1.30; Al(s) -1.35 -2.30 0.08; Al(s) 1.41 2.03 -0.07; Al(s) 1.40 -2.30 0.00; Al(s) -1.42 2.05 0.11"}}, "notes": ["No barrier was sought between the gas and its adsorbed state."], "run_times": ["a search for a fragment's poses with the learned potential PET-MAD (88 atoms): 352 s on 16 vCPUs (AMD EPYC).", "a search for a step's saddles with the learned potential PET-MAD (88 atoms): 451 s on 16 vCPUs (AMD EPYC).", "rev-vdW-DF2 search for a saddle and its ends in our DFT code, with the learned potential PET-MAD choosing the steps, 2 runs (88 atoms): 253 to 1,233 s each on 16 vCPUs (AMD EPYC, Intel Xeon).", "rev-vdW-DF2 relaxation of a slab in our DFT code (84 atoms): 22 s on 16 vCPUs (AMD EPYC).", "rev-vdW-DF2 single point on a slab in our DFT code, with a search for lower electronic states, 3 runs (84 to 88 atoms): 16 to 228 s each on 16 vCPUs (AMD EPYC).", "r²SCAN+rVV10 single point on a slab in our DFT code, with a search for lower electronic states, 2 runs (84 to 88 atoms): 87 to 94 s each on 16 vCPUs (AMD EPYC).", "optB88-vdW single point on a slab in our DFT code, with a search for lower electronic states, 2 runs (84 to 88 atoms): 23 to 32 s each on 16 vCPUs (AMD EPYC).", "RPBE single point on a slab in our DFT code, with a search for lower electronic states, 2 runs (84 to 88 atoms): 21 to 24 s each on 16 vCPUs (AMD EPYC).", "searches for saddles and their ends with a learned potential, and not DFT (88 atoms): 21 s on one shared H100.", "rev-vdW-DF2 force constants of an adsorbate by finite differences in our DFT code (88 atoms): 788 s on 16 vCPUs (Intel Xeon)."]}